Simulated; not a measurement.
{"formula": "BaPd2Al", "space_group": "Pmmn", "property": "orbital make-up of the electronic states", "method": {"name": "r²SCAN, with Löwdin's projections of the states", "program": "our DFT code", "known_error": "In our tests on 61 crystals, our DFT code and VASP agreed within 0.05 eV on a centre and 1 point on a share nine times in ten, but another choice of orbitals often changes a share by 10 to 60% of itself, and typically moves a centre by 0.1 eV, or by 0.3 for an early metal's d and 0.7 for a metal's p."}, "notes": ["Our DFT code projects the states on free atoms' orbitals, made orthogonal by Löwdin's method, and our own script averages over energy, so counts and shares are approximate.", "A shell's centre is the mean energy of the middle 80% of its filled states, over all its element's atoms, and its marks are the means around their 10% and 90% points. Its count includes its share of the bonds, so a formally empty shell has one too.", "Energies are from the Fermi level, and states are counted down to −12 eV, or −17 for Ba 5p and Al 3p. A shell may have gaps between its marks, so its centre is a mean and needn't be a level. Weight in a distant band can pull a mark far out, and the centre too.", "Densities of states are of both spins, and are converged to about 5%, except beside narrow peaks and in dips. Those at the Fermi level are averaged over about 0.1 eV, so beside a steep edge they take in its tail.", "The rest of the states lies in shells that aren't named, such as most elements' outer s, or in no orbital, as between the atoms. Most metals' empty p shells aren't projected on, so their neighbours' counts and shares take in part of that weight.", "The empty d shell of Ba is projected on for the shares, and not for the counts.", "The d shell of Ba is wide enough to take in part of the neighbours' states, so its weight at the Fermi level can be too high.", "These states are calculated without spin–orbit coupling, which would split Ba 5p."], "structure": {"origin_choice": 2, "cell": {"a": 4.349, "b": 6.994, "c": 6.288}, "sites": [["Ba", "2a", 0.25, 0.25, 0.1396], ["Pd", "4e", 0.25, 0.0554, 0.6255], ["Al", "2b", 0.25, 0.75, 0.3908]], "relaxed_in": "r²SCAN", "starting_structure": "a calculated one from the Open Quantum Materials Database"}, "values": {"filled_shells": {"Ba 5p": {"electrons_per_atom": 6.0, "centre_eV": -13.88, "lower_mark_eV": -14.1, "upper_mark_eV": -13.6}, "Pd 4d": {"electrons_per_atom": 9.5, "centre_eV": -3.17, "lower_mark_eV": -4.6, "upper_mark_eV": -2.0}, "Al 3p": {"electrons_per_atom": 2.3, "centre_eV": -2.69, "lower_mark_eV": -5.2, "upper_mark_eV": -0.4}}, "states_at_the_fermi_level_per_eV_per_atom": 0.33, "mean_states_per_eV_per_atom_in_ranges_from_the_fermi_level": {"−1.5 to 0 eV": 0.38, "−0.3 to 0 eV": 0.31, "0 to 0.3 eV": 0.4, "0 to 1.5 eV": 0.61}, "shares_at_the_fermi_level_percent": {"Al 3p": 39, "Ba 5d": 22, "Pd 4d": 17, "the rest": 23}, "states_at_the_fermi_level_per_eV_per_atom_of_its_element": {"Ba 5d": 0.29, "Pd 4d": 0.11, "Al 3p": 0.51}}, "ground_state": {"method": "r²SCAN", "program": "our DFT code", "energy_above_hull_meV_per_atom": 0, "magnetic_order": "none"}, "notes_on_the_results": {"notes": ["Within 1.5 eV of the Fermi level the density of states, per eV and atom and averaged over about 0.1 eV, is highest (0.87) at +1.15 eV. Within 1.5 eV of the Fermi level it is lowest (0.30) at −0.20 eV."]}, "run_times": {"this_property": ["Our DFT code, r²SCAN single point with density of states, 2 runs (8 atoms, 240 k-points, 1,650-point k-mesh for the density of states): 21 s each on 16 vCPUs (AMD EPYC).", "Of these, the runs added for the analysis of the shells (methods run: r²SCAN) used 5.6 vCPU-minutes.", "Of these, the runs added for the analysis of the Fermi level (methods run: r²SCAN) used 5.6 vCPU-minutes.", "A calculation may also rest on runs that weren't added for it."]}}